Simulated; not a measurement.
{"formula": "CaNiTi2O6", "space_group": "C2/c", "property": "electric field gradients and quadrupole couplings", "method": {"name": "r²SCAN+U (U = 2.4 eV on Ni and 1.4 eV on Ti)", "program": "our DFT code", "known_error": "In our tests on 74 crystals, none a known magnet or with a U, 83 quadrupole couplings lay typically 10% from the measured ones, but small ones can be far off, and in four salts with nearly degenerate d orbitals Fe's Mössbauer splittings were mostly 1.6 to 3 times too large."}, "notes": ["The gradients are for atoms at rest. Vzz is the tensor's principal value of largest size. A coupling is the size of eQVzz/h, for the isotope's tabulated quadrupole moment Q (Stone, IAEA, INDC(NDS)-0833, 2021). A site's number counts its element's sites in the structure's order.", "The gradient at Ni is less sure than the known error says. In our repeats of gradients over 0.3 × 10²¹ V/m² that passed our other checks, our DFT code's and VASP's sizes differed by over a quarter at 17 of 48 sites of Ni and 12 of 44 of Ir, against 4% of all others.", "The gradients are those of the magnetic state, whose order, uneven filling of the orbitals or slight distortion can give a site a gradient or an asymmetry that the structure's symmetry forbids. Where it makes a site's atoms differ, the largest is given. An NQR line leaves out the hyperfine field of that order, which would split it.", "The remaining notes are on the crystal's structure and ground state.", "In our tests on oxides of divalent Mn or Ni, the gap in r²SCAN with a U was mostly too narrow, by up to 1.8 eV.", "r²SCAN+U can choose the wrong magnetic order, or give one to a crystal that really has none."], "caution": "The crystal's structure or ground state is in some doubt; see the notes after the results.", "values": {"sites": {"Ca": {"Vzz_1e21_V_per_m2": -4.09, "asymmetry": 0.28, "isotope": "43Ca", "quadrupole_coupling_size_MHz": 4.03, "highest_NQR_line_MHz": 0.857}, "Ni": {"Vzz_1e21_V_per_m2": -2.22, "asymmetry": 0.35, "isotope": "61Ni", "quadrupole_coupling_size_MHz": 8.69, "highest_NQR_line_MHz": 4.43}, "Ti": {"Vzz_1e21_V_per_m2": -6.01, "asymmetry": 0.41, "Vzz_axis": "at 81° to its shortest bond (to O)", "isotope": "49Ti", "quadrupole_coupling_size_MHz": 35.9, "highest_NQR_line_MHz": 7.56}, "O1": {"Vzz_1e21_V_per_m2": -2.38, "asymmetry": 0.31, "isotope": "17O", "quadrupole_coupling_size_MHz": 1.48, "highest_NQR_line_MHz": 0.435}, "O2": {"Vzz_1e21_V_per_m2": -0.99, "asymmetry": 0.5, "isotope": "17O", "quadrupole_coupling_size_MHz": 0.611, "highest_NQR_line_MHz": 0.175}, "O3": {"Vzz_1e21_V_per_m2": -3.02, "asymmetry": 0.34, "isotope": "17O", "quadrupole_coupling_size_MHz": 1.87, "highest_NQR_line_MHz": 0.548}}}, "structure": {"cell": {"a": 10.968, "b": 8.862, "c": 5.397, "beta": 113.33}, "sites": [["Ca", "4e", 0, 0.1874, 0.25], ["Ni", "4e", 0, 0.5726, 0.25], ["Ti", "8f", 0.2311, 0.103, 0.8646], ["O", "8f", 0.1048, 0.4045, 0.1596], ["O", "8f", 0.1373, 0.0046, 0.0466], ["O", "8f", 0.1532, 0.2822, 0.7548]], "relaxed_in": "r²SCAN+U (U = 2.4 eV on Ni and 1.4 eV on Ti)", "starting_structure": "a calculated one from the Open Quantum Materials Database"}, "ground_state": {"method": "r²SCAN+U", "program": "our DFT code", "energy_above_hull_meV_per_atom": 63, "magnetic_order": "ferromagnetic", "kind_of_order_is_decided_in_this_method": false}, "notes_on_the_results": {"notes": ["The remaining notes are on the crystal's structure and ground state.", "The crystal's relaxation moved far from the starting structure.", "The magnetic order is undecided, since the lowest states are too close to rank with confidence."]}, "run_times": {"this_property": ["Our DFT code, r²SCAN+U single point with electric field gradients (20 atoms, 256 k-points, spin-polarised): 43 s on 16 vCPUs (AMD EPYC)."]}}